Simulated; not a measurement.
{"series": "Core levels after adsorption of the hydrides of Ge, As, Se and Br on bare GaN(10-10)", "what_changes": "the element", "about": "These values are gathered from the members' own records, and the series may have further members that aren't given here. A pair of members is compared in the methods that have both. The methods disagree on it if two put it in opposite orders, each by more than any stated margin, and it's otherwise too close to tell if one is within that margin. Signs are counted likewise. A percentage is null where the mean size is within the margin. Agreement between methods doesn't show that they're right.", "quantities": [{"quantity": "shift of the named atom's line from the free molecule's, in eV", "methods_and_checks": ["Plane-wave PAW DFT in VASP 6.6.1, as the difference of total energies with and without a core hole, corrected on a surface for the hole's periodic images. Each functional takes the same structure, which r²SCAN+rVV10 in our DFT code relaxed, mostly from a learned potential's proposal. Each element's binding energies are tied to one measured line, so the functionals' agreement on their size shows little, and it's their changes between members that test them. The runs have a frozen core, and on our test molecules r²SCAN's 2p shifts of Al, Si, P and S were on average 6 to 7% larger than all-electron PySCF's, by up to 0.6 eV, and some metals' were off by as large a share or more. A small shift whose initial- and final-state parts nearly cancel can be off by a larger one. A member with unlike atoms of an element gives the sort that its note names. Unless the quantity names an element, that atom can be of another element from one member to the next, as the one that binds comes first. Outside metals each face has its own zero, its vacuum level, so a change of binding energy between faces includes that of their potentials, and spectra wouldn't show it as it stands. Members can differ in their site and coverage, and their own records have the known errors."], "members": [{"member": "AsH3", "note": "3d5/2 of As in AsH3, bonded to 3 H, and to Ga of the surface; counted from free AsH3's As bonded to 3 H; its sort is unchecked against measurements", "r²SCAN": -0.38, "HSE06": -0.34, "PBEsol": -0.48}, {"member": "HBr", "note": "3d5/2 of Br in HBr, bonded to H, and to Ga of the surface; counted from free HBr's Br bonded to H; its sort is unchecked against measurements", "r²SCAN": -0.75, "HSE06": -0.71, "PBEsol": -0.89}], "agreement": {"margin": 0.1, "all methods": {"on_each_member's_sign": {"agree": 2, "disagree": 0}, "on_each_pair's_order": {"agree": 1, "disagree": 0}}, "HSE06 against r²SCAN": {"on_each_member's_sign": {"agree": 2, "disagree": 0}, "on_each_pair's_order": {"agree": 1, "disagree": 0}, "mean_difference": 0.04, "mean_absolute_difference_as_percent_of_the_mean_size": 7.1, "mean_absolute_difference_in_changes_between_members_as_percent_of_their_mean_size": 0.0}, "PBEsol against r²SCAN": {"on_each_member's_sign": {"agree": 2, "disagree": 0}, "on_each_pair's_order": {"agree": 1, "disagree": 0}, "mean_difference": -0.12, "mean_absolute_difference_as_percent_of_the_mean_size": 21.2, "mean_absolute_difference_in_changes_between_members_as_percent_of_their_mean_size": 10.8}}}, {"quantity": "shift from the substrate's own line, of a surface atom that the species has changed, in eV", "methods_and_checks": ["Plane-wave PAW DFT in VASP 6.6.1, as the difference of total energies with and without a core hole, corrected on a surface for the hole's periodic images. Each functional takes the same structure, which r²SCAN+rVV10 in our DFT code relaxed, mostly from a learned potential's proposal. Each element's binding energies are tied to one measured line, so the functionals' agreement on their size shows little, and it's their changes between members that test them. The runs have a frozen core, and on our test molecules r²SCAN's 2p shifts of Al, Si, P and S were on average 6 to 7% larger than all-electron PySCF's, by up to 0.6 eV, and some metals' were off by as large a share or more. A small shift whose initial- and final-state parts nearly cancel can be off by a larger one. A member with unlike atoms of an element gives the sort that its note names. Unless the quantity names an element, that atom can be of another element from one member to the next, as the one that binds comes first. Outside metals each face has its own zero, its vacuum level, so a change of binding energy between faces includes that of their potentials, and spectra wouldn't show it as it stands. Members can differ in their site and coverage, and their own records have the known errors."], "members": [{"member": "AsH3", "note": "2p3/2 of surface Ga bonded to 3 N, and to As of the species; its sort is unchecked against measurements", "r²SCAN": 0.41, "HSE06": 0.46, "PBEsol": 0.39}, {"member": "HBr", "note": "2p3/2 of surface Ga bonded to 3 N, and to Br of the species; its sort is unchecked against measurements", "r²SCAN": 0.59, "HSE06": 0.65, "PBEsol": 0.54}], "agreement": {"margin": 0.1, "all methods": {"on_each_member's_sign": {"agree": 2, "disagree": 0}, "on_each_pair's_order": {"agree": 1, "disagree": 0}}, "HSE06 against r²SCAN": {"on_each_member's_sign": {"agree": 2, "disagree": 0}, "on_each_pair's_order": {"agree": 1, "disagree": 0}, "mean_difference": 0.055, "mean_absolute_difference_as_percent_of_the_mean_size": 11.0, "mean_absolute_difference_in_changes_between_members_as_percent_of_their_mean_size": 5.6}, "PBEsol against r²SCAN": {"on_each_member's_sign": {"agree": 2, "disagree": 0}, "on_each_pair's_order": {"agree": 1, "disagree": 0}, "mean_difference": -0.035, "mean_absolute_difference_as_percent_of_the_mean_size": 7.0, "mean_absolute_difference_in_changes_between_members_as_percent_of_their_mean_size": 16.7}}}]}